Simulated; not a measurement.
{"fragment": "AlH2Cl", "formula": "AlH2Cl", "face": "θ-CuAl₂(101)", "about": "Part of a network of reactions for the thermal atomic layer deposition of CuAl2 on itself. The slab was cut from the crystal at rev-vdW-DF2's lattice (a = 6.044, c = 4.870 Å), and is 6.3 Å thick, with its lowest 42% of atoms held and Al and Cu outermost. In rev-vdW-DF2 its surface energy is 20% above that of the lowest face that was tried, (001), at chemical potentials midway between those of the film's equilibria with its two neighbouring solids. In rev-vdW-DF2's tests of this slab with Cl, CO and an adatom, a finer k-mesh than the energies' moved an energy of adsorption by up to 0.03 eV (2.5%), a wider cell (where the site was the same) by 0.01 eV (1.1%), and more held layers by 0.11 eV (10.4%), where the percentages are of those energies' mean size. By rev-vdW-DF2's static energies this ending would take up more Al even at the film's Al-poor limit, so a lone fragment here binds to a face that would probably be partly covered. The film is taken to be this form of the crystal, though it may grow in another, or be amorphous.", "method": "Plane-wave PAW DFT. rev-vdW-DF2 made the structures and vibrations, from starts that learned potentials proposed, and r²SCAN+rVV10, optB88-vdW and RPBE are single points on those structures. optB88-vdW is close kin to rev-vdW-DF2, so their agreement shows little, and RPBE has no dispersion, so it binds large fragments too weakly. A star marks what is adsorbed. Each fragment is alone in its cell on a clean face, where a film that grows is crowded and rough. Energies are electronic, with no zero-point energy unless they say so. The slab is Al48Cu24, with its lowest 30 atoms held, in a cell of 1.41 nm² by 22.5 Å, with a dipole correction. Its k-mesh is 2×2 shifted for structures and 3×3 shifted for energies, which are extrapolated from a Gaussian smearing of 0.2 eV. Each energy had a search for lower electronic states. rev-vdW-DF2's also tested for a magnet, and the other methods have spin only where it found one. Free molecules and solids were relaxed in rev-vdW-DF2 too, in cells and meshes of their own, and each method has one cutoff for them and the slab. Atoms count as bonded within 1.22 times the sum of their covalent radii plus 0.1 Å, and hollows of different stacking aren't told apart. Wavenumbers are with the slab held still, so by the reduced mass the stretch of a bond to one of its atoms is too low, by up to about half where that atom is much the lighter.", "search": "The learned potential PET-MAD relaxed 40 starts, which were made by docking it at random sites. It then tried 16 changes to the lowest. Another learned potential relaxed 96 more starts. DFT relaxed 5 of the proposed structures.", "known_errors": ["Against 9 binding energies of H, O and small molecules on Ru, Rh and Ir, derived from measurements, the mean absolute error was 0.33 eV (29% of the mean size) in rev-vdW-DF2, 0.49 (43%) in r²SCAN+rVV10, 0.33 (29%) in optB88-vdW and 0.29 (25%) in RPBE. In rev-vdW-DF2, all of them were too strong. RPBE's error is mostly that of NH₃ and two alkanes, which it binds too weakly or not at all. In rev-vdW-DF2, 7 differences between them of over 0.2 eV (0.61 on average) were 25% off, and 100% had the right sign. So rev-vdW-DF2 missed our pass mark (0.2 eV and 25%, with differences under 50% off and 85% right in sign). Trends between faces are barely tested. No measured case had a halogen, a precursor or a large ligand, or was on Mo or a compound.", "In all 26 whole reactions that were checked against tabulated enthalpies (of metal halides, carbonyls and RuO₄), all four methods put the way from the gaseous precursor to the film too far uphill, by a mean 1.6 to 1.9 eV a molecule (47% to 57% of the mean size). Their spread doesn't show this error, and how it's shared among the steps is unknown.", "A random 75 early fragments were searched again, about three times as hard and from another seed. In rev-vdW-DF2 that found a state over 0.1 eV lower (3% of a mean formation energy) in 6 of them, by at most 0.8 eV. The larger ones among them had had about 50 to 65 starts on PET-MAD, where later ones have 112."], "first_starts_that_became_something_else_on_PET-MAD": {"AlHCl* + H*": 8, "AlH* + Cl* + H*": 1}, "adsorption_energy_eV": {"reaction": "AlH2Cl(g) → AlH2Cl*", "rev-vdW-DF2": -1.51, "r²SCAN+rVV10": -1.73, "optB88-vdW": -1.48, "RPBE": -1.04, "range": "0.69 eV, 48% of their mean size (0.25 eV without RPBE)", "signs": "agree"}, "formation_energy_eV": {"reaction": "Al(solid) + HCl(g) + 0.5 H2(g) → AlH2Cl*", "rev-vdW-DF2": -1.69, "r²SCAN+rVV10": -1.83, "optB88-vdW": -1.87, "RPBE": -1.24, "range": "0.63 eV, 38% of their mean size (0.18 eV without RPBE)", "signs": "agree"}, "desorption": {"about": "Whole, by detailed balance with an ideal gas, assuming that every collision sticks with no barrier, on 15 sites a nm². It may react sooner. The adsorbate's atoms vibrate harmonically on a rigid slab, with imaginary modes and those under 50 cm⁻¹ raised to that, which understates the entropy of what is loosely bound.", "°C": [200, 300, 400], "rev-vdW-DF2_zero_point_change_on_adsorbing_eV": 0.05, "free_energy_of_adsorption_at_10_Pa_eV": {"rev-vdW-DF2": [-0.24, 0.01, 0.26], "r²SCAN+rVV10": [-0.46, -0.21, 0.04], "optB88-vdW": [-0.21, 0.05, 0.3], "RPBE": [0.23, 0.49, 0.74]}, "log10_rate_constant_per_s": {"rev-vdW-DF2": [1.4, 4.1, 5.9], "r²SCAN+rVV10": [-0.9, 2.1, 4.2], "optB88-vdW": [1.8, 4.4, 6.1], "RPBE": [6.5, 8.2, 9.4], "range": [7.4, 6.1, 5.2], "range_without_RPBE": [2.7, 2.3, 1.9]}}, "in_rev-vdW-DF2": {"bonded": "Al to 2 Al and 1 Cu; H to 1 Al (×2)", "bonds_to_the_slab_Å": {"Al1–Cu(s)": [2.42], "Al1–Al(s)": [2.75, 3.06], "H3–Al(s)": [1.79], "H4–Al(s)": [1.77]}, "own_bonds_Å": {"Al1–Cl2": 2.12, "Al1–H3": 1.72, "Al1–H4": 1.75}, "bader_charge_e": -0.46, "bader_charges_e": {"Al1": 1.98, "Cl2": -0.81, "H3": -0.8, "H4": -0.83}, "work_function_eV": {"clean": 4.6, "with_it": 5.0}, "d_band_centre_of_the_bonded_atoms_when_clean_eV": -3.3, "largest_move_of_a_slab_atom_Å": 0.33, "wavenumbers_cm-1": "44 55 124 165 221 470 508 626 880 1169 1241 1464", "poses_and_their_eV_above_it_on_the_structures_mesh": [["Al to 2 Al and 1 Cu; H to 1 Al (×2)", 0.0], ["Al to 2 Al and 1 Cu; Cl to 1 Al; H to 1 Al", 0.09], ["Al to 3 Al and 1 Cu; H to 1 Al (×2)", 0.15]], "structure_Å": "Al1 0.00 0.00 1.49; Cl2 0.40 0.28 3.56; H3 -1.70 -0.13 1.25; H4 0.08 -1.72 1.18; Al(s) 0.45 -1.78 -0.55; Cu(s) 1.47 0.66 -0.31; Al(s) 0.03 2.67 0.00; Al(s) -2.75 -0.88 0.01"}, "run_times": ["a search for a fragment's poses with the learned potential PET-MAD (76 atoms): 204 s on 16 vCPUs (Intel Xeon).", "relaxations with a learned potential, and not DFT (76 atoms): 19 s on one shared H100.", "rev-vdW-DF2 relaxation of a slab, 6 runs (72 to 76 atoms): 48 to 107 s each on 16 vCPUs (AMD EPYC, Intel Xeon).", "rev-vdW-DF2 single point on a slab, with a search for lower electronic states, 4 runs (72 to 76 atoms): 18 to 603 s each on 16 vCPUs (AMD EPYC, Intel Xeon).", "r²SCAN+rVV10 single point on a slab, with a search for lower electronic states, 2 runs (72 to 76 atoms): 111 to 152 s each on 16 vCPUs (AMD EPYC, Intel Xeon).", "optB88-vdW single point on a slab, with a search for lower electronic states, 2 runs (72 to 76 atoms): 28 to 38 s each on 16 vCPUs (AMD EPYC).", "RPBE single point on a slab, with a search for lower electronic states, 2 runs (72 to 76 atoms): 21 to 40 s each on 16 vCPUs (AMD EPYC, Intel Xeon).", "rev-vdW-DF2 force constants of an adsorbate by finite differences in the DFT code (76 atoms): 441 s on 16 vCPUs (AMD EPYC)."]}